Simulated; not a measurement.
{"formula": "Ba2LaCr2TaO8", "space_group": "P4/mmm", "property": "band gap", "method": {"name": "HSE06, without phonons or spin–orbit coupling, but for the values that name the coupling", "program": "dft", "known_error": "In our tests on 44 magnetic insulators of 3d metals, HSE06 missed the measured gap, mostly an edge of absorption, by 0.7 eV on average, and was usually too wide."}, "notes": ["Whether the gap is direct is judged in the zone of the magnetic cell, which is twice as large as the crystal's primitive cell and folds its bands.", "HSE06 can hold up moments and open a false gap in a compound that is really a metal, as many with one d electron or a mixed valence are.", "That is with the moments along c, and is only an estimate, since a magnet's band edges may be other states in the two methods.", "The remaining notes are on the crystal's structure and ground state.", "r²SCAN+U can choose the wrong magnetic order, or give one to a crystal that really has none."], "caution": "The crystal's structure or ground state is in some doubt; see the notes after the results.", "values": {"band_gap_eV": 1.08, "gap_type": "direct", "least_direct_gap_eV": 1.08, "band_gap_with_spin_orbit_eV": 1.07, "sizes_of_the_largest_moments_within_atomic_spheres_μB": {"Cr": 2.85}}, "structure": {"cell": {"a": 4.01, "c": 11.909}, "sites": [["Ba", "2g", 0, 0, 0.3072], ["La", "1a", 0, 0, 0], ["Cr", "2h", 0.5, 0.5, 0.1409], ["Ta", "1d", 0.5, 0.5, 0.5], ["O", "2e", 0, 0.5, 0.5], ["O", "2h", 0.5, 0.5, 0.3355], ["O", "4i", 0, 0.5, 0.135]], "relaxed_in": "r²SCAN+U (U = 1 eV on Cr)", "starting_structure": "a calculated one from the Open Quantum Materials Database"}, "ground_state": {"method": "r²SCAN+U", "program": "dft", "energy_above_hull_meV_per_atom": 34, "band_gap_eV": 0.34, "band_gap_with_spin_orbit_eV": 0.33, "magnetic_order": "antiferromagnetic"}, "notes_on_the_results": {"notes": ["The gap with spin–orbit coupling is HSE06's, less the 0.01 eV that the coupling takes from the gap in r²SCAN+U on this structure.", "The coupling changes the ground state's gap by at most a third, and on average narrows its direct gaps by under a third of the least one, so the bands are taken not to be inverted by it.", "The remaining notes are on the crystal's structure and ground state.", "The lowest calculated mixture of competing phases rests on the fitted energy of Cr, with which that metal's compounds are usually off by 0.1 eV for each of its atoms, and seldom by over 0.3. Alloys and other metal-rich compounds of Cr are left out in r²SCAN+U, and one of them might lower the mixture."]}, "run_times": {"this_property": ["HSE06 single point with band energies (28 atoms, 18 k-points, bands at 4 k-points, spin-polarised): 56 s on 16 vCPUs (AMD EPYC)."]}}